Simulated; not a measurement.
{"formula": "TiCuAuIn", "space_group": "F-43m", "property": "relaxed structure and formation energy", "method": {"name": "r²SCAN", "program": "our DFT code", "known_error": "On alloys and other crystals with few anions or none in our tests, it missed measured formation enthalpies by 0.05 eV per atom and volumes by 1.5% on average. Its competing phases and elements may have used any of our builds. Put on one zero, their energies agreed within 0.13 meV per atom in nine of ten, but about one magnetic run in fifty ended in another state."}, "notes": ["A learned potential took the relaxation's first steps, and DFT finished it. No distortion of lower symmetry was looked for, except any that an order of spins or orbitals brings, so the crystal may be unstable against one.", "The values with spin–orbit coupling rest on a further run, with no atom moved and the spins started along c. All the others leave it out. In our tests on six compounds, our DFT code and VASP differed by 0.01 eV per atom on average in the coupling's effect on the formation energy.", "The hull is built from a list of measured and predicted phases of these elements, in the same method. Most of those were relaxed by a learned potential and then loosely by DFT, which in a few left the potential's cell as it was.", "In our tests the cohesive energies of 22 transition metals missed by 0.4 eV per atom on average, and a compound carries its elements' errors in proportion.", "The states at the Fermi level are averaged over about 0.1 eV.", "The formation energy is relative to ω-Ti (lower in r²SCAN than its usual form), fcc Cu, fcc Au and tetragonal In.", "Our list of phases has no other structure of this formula, so none was compared."], "caution": "Some of these results are doubtful; see the notes after them.", "values": {"formation_energy_eV_per_atom": -0.227, "energy_above_hull_meV_per_atom": 66, "cohesive_energy_eV_per_atom": 3.83, "band_gap_eV": 0.0, "states_at_fermi_level_per_eV_per_atom": 0.42, "unenhanced_sommerfeld_coefficient_mJ_per_K2_per_mol_of_atoms": 1.0, "density_g_per_cm3": 10.56, "volume_Å3_per_atom": 16.64, "magnetic_order": "antiferromagnetic", "kind_of_order_is_decided_in_this_method": false, "net_moment_μB_per_formula_unit": 0.0, "formation_energy_with_spin_orbit_eV_per_atom": -0.245, "band_gap_with_spin_orbit_eV": 0.0, "states_at_fermi_level_with_spin_orbit_per_eV_per_atom": 0.43, "dimensions_of_bonding": 3, "is_polar": false, "nearest_neighbours_Å": {"Cu–In": 2.79, "Ti–Au": 2.79}, "neighbours": {"Ti": "4 Au at 2.79 Å, 4 Cu at 2.79 Å and 6 In at 3.22 Å", "Cu": "4 In at 2.79 Å, 4 Ti at 2.79 Å and 6 Au at 3.22 Å", "Au": "4 Ti at 2.79 Å, 4 In at 2.79 Å and 6 Cu at 3.22 Å", "In": "4 Cu at 2.79 Å, 4 Au at 2.79 Å and 6 Ti at 3.22 Å"}, "lowest_mixture_of_other_formulas": [{"formula": "AuIn2", "space_group": "Fm-3m", "share_of_atoms": 0.328, "formation_energy_eV_per_atom": -0.312, "structure_is_from": "the Materials Project"}, {"formula": "TiAu", "space_group": "Pmma", "share_of_atoms": 0.281, "formation_energy_eV_per_atom": -0.478, "structure_is_from": "the Materials Project"}, {"formula": "TiCu4", "space_group": "Pnma", "share_of_atoms": 0.234, "formation_energy_eV_per_atom": -0.091, "structure_is_from": "the Materials Project"}, {"formula": "Ti2Cu2In", "space_group": "P4_2/mnm", "share_of_atoms": 0.156, "formation_energy_eV_per_atom": -0.223, "structure_is_by_analogy": true}], "energy_above_that_mixture_meV_per_atom": 66}, "structure": {"cell": {"a": 6.433}, "sites": [["Ti", "4a", 0, 0, 0], ["Cu", "4c", 0.25, 0.25, 0.25], ["Au", "4d", 0.75, 0.75, 0.75], ["In", "4b", 0.5, 0.5, 0.5]], "relaxed_in": "r²SCAN", "before_relaxation": {"source": "a calculated one from the Open Quantum Materials Database", "space_group": "F-43m", "cell": {"a": 6.479}, "sites": [["Ti", "4a", 0, 0, 0], ["Cu", "4c", 0.25, 0.25, 0.25], ["Au", "4d", 0.75, 0.75, 0.75], ["In", "4b", 0.5, 0.5, 0.5]]}}, "notes_on_the_results": {"notes": ["The magnetic order is undecided, since the lowest states are too close to rank with confidence. Only some starts reach its moments, and DFT often gives such a metal moments that the real one lacks, so this one's may not be real.", "In its magnetic order, a distortion strains the crystal by up to 2.1%, which is averaged out in the structure that is given."]}, "run_times": {"relaxation_and_ground_state": ["The learned potential PET-MAD, first guess at the structure, which DFT may not use (4 atoms): 14 s on 4 vCPUs (Intel Xeon).", "Our DFT code, r²SCAN single point, 8 runs: from 5 s (4 atoms, 8×8×8 k-mesh, light settings) to 23 s (8 atoms, 256 k-points, spin-polarised, light settings) on 4 vCPUs (AMD EPYC), summing to 92 s.", "Our DFT code, r²SCAN single point (8 atoms, 1,728 k-points, spin-polarised): 38 s on 16 vCPUs (AMD EPYC).", "Our DFT code, r²SCAN relaxation, 6 runs (4 atoms): from 12 s (8×8×8 k-mesh, spin-polarised, 4 steps) to 19 s (3,456 k-points, 4 steps) on 4 vCPUs (AMD EPYC), summing to 89 s.", "Our DFT code, r²SCAN relaxation (8 atoms, 1,728 k-points, spin-polarised, 6 steps): 78 s on 16 vCPUs (AMD EPYC).", "Our DFT code, r²SCAN single point with band energies (8 atoms, 1,728 k-points, bands at 160 k-points, spin-polarised): 42 s on 16 vCPUs (AMD EPYC).", "Our DFT code, r²SCAN single point with density of states (8 atoms, 245 k-points, 1,960-point k-mesh for the density of states, spin-polarised): 25 s on 16 vCPUs (AMD EPYC).", "Our DFT code, r²SCAN+SOC single point with density of states (8 atoms, 245 k-points, 1,960-point k-mesh for the density of states): 32 s on 16 vCPUs (AMD EPYC).", "Together these used 70 vCPU-minutes."]}}